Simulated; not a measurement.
{"formula": "FeRh2Pt5", "space_group": "Fmmm", "property": "relaxed structure and formation energy", "method": {"name": "r²SCAN", "program": "dft", "known_error": "On magnetic metals in our tests, it missed measured formation enthalpies by 0.08 eV per atom and volumes by 2% on average. Its competing phases and elements may have used any of our builds. Put on one zero, their energies agreed within 0.13 meV per atom in nine of ten, but about one magnetic run in fifty ended in another state."}, "notes": ["A learned potential took the relaxation's first steps, and DFT finished it. No distortion of lower symmetry was looked for, except any that an order of spins or orbitals brings, so the crystal may be unstable against one.", "The values with spin–orbit coupling rest on a further run, with no atom moved and the spins started along c. All the others leave it out.", "The hull is built from a list of measured and predicted phases of these elements, in the same method. Most of those were relaxed by a learned potential and then loosely by DFT, which in a few left the potential's cell as it was.", "In our tests the cohesive energies of 22 transition metals missed by 0.4 eV per atom on average, and a compound carries its elements' errors in proportion.", "The states at the Fermi level are averaged over about 0.1 eV.", "A label such as Pt1 counts that element's sites, in the structure's order.", "The formation energy is relative to ferromagnetic bcc Fe, fcc Rh and fcc Pt.", "Our list of phases has no other structure of this formula, so none was compared.", "r²SCAN puts the magnetic metals Cr, Fe and Co too low in energy beside many of their compounds, so one that has been made can seem unstable, most of all where that element is among its competing phases. In our tests, the formation energies of CoSb, Co₂P, Zr₂Co, HfCo₂, FeGe, FeSi and Cr₃Si lay about 0.1 to 0.2 eV per atom above measured ones, but those of Pt's alloys with Cr or Fe (CrPt₃, FePt, FePt₃ and Fe₃Pt) lay about as far below.", "The magnetic orders were compared without spin–orbit coupling, which is strong on Rh, and can change which is lowest.", "r²SCAN can give a metal moments that are too large, or that the real one lacks, and can choose the wrong order."], "structure": {"cell": {"a": 5.476, "b": 7.839, "c": 10.955}, "sites": [["Fe", "4a", 0, 0, 0], ["Rh", "8i", 0, 0, 0.2481], ["Pt", "4b", 0, 0, 0.5], ["Pt", "16j", 0.25, 0.25, 0.1252]], "relaxed_in": "r²SCAN", "before_relaxation": {"source": "a calculated one from the Alexandria database", "space_group": "Fmmm", "cell": {"a": 5.519, "b": 7.823, "c": 11.084}, "sites": [["Fe", "4a", 0, 0, 0], ["Rh", "8i", 0, 0, 0.2489], ["Pt", "4b", 0, 0, 0.5], ["Pt", "16j", 0.25, 0.25, 0.1248]]}}, "values": {"formation_energy_eV_per_atom": -0.132, "energy_above_hull_meV_per_atom": 38, "cohesive_energy_eV_per_atom": 5.63, "band_gap_eV": 0.0, "states_at_fermi_level_per_eV_per_atom": 0.99, "unenhanced_sommerfeld_coefficient_mJ_per_K2_per_mol_of_atoms": 2.33, "density_g_per_cm3": 17.47, "volume_Å3_per_atom": 14.7, "magnetic_order": "ferromagnetic", "kind_of_order_is_decided_in_this_method": true, "net_moment_μB_per_formula_unit": 7.2, "formation_energy_with_spin_orbit_eV_per_atom": -0.126, "band_gap_with_spin_orbit_eV": 0.0, "states_at_fermi_level_with_spin_orbit_per_eV_per_atom": 1.03, "dimensions_of_bonding": 3, "is_polar": false, "nearest_neighbours_Å": {"Fe–Rh": 2.72, "Pt–Pt": 2.73, "Fe–Pt": 2.74}, "neighbours": {"Fe": "2 Rh at 2.72 Å and 10 Pt (2 at 2.74 and 8 at 2.76 Å) [cuboctahedron]", "Rh": "1 Fe at 2.72 Å, 2 Rh at 2.74 Å and 9 Pt (4 at 2.74 and 5 at 2.76 Å) [cuboctahedron]", "Pt1": "2 Fe at 2.74 Å, 8 Pt at 2.76 Å and 2 Rh at 2.76 Å [cuboctahedron]", "Pt2": "6 Pt (1 at 2.73, 3 at 2.74 and 2 at 2.76 Å), 4 Rh (2 at 2.74 and 2 at 2.76 Å) and 2 Fe at 2.76 Å [cuboctahedron]"}, "lowest_mixture_of_other_formulas": [{"formula": "FePt5", "space_group": "Cmmm", "share_of_atoms": 0.5, "formation_energy_eV_per_atom": -0.225, "structure_is_from": "OQMD"}, {"formula": "Rh3Pt", "space_group": "I4/mmm", "share_of_atoms": 0.333, "formation_energy_eV_per_atom": -0.023, "structure_is_from": "the Materials Project"}, {"formula": "FePt3", "space_group": "Pm-3m", "share_of_atoms": 0.167, "formation_energy_eV_per_atom": -0.297, "structure_is_from": "the Materials Project"}], "energy_above_that_mixture_meV_per_atom": 38}, "run_times": {"relaxation_and_ground_state": ["The learned potential PET-OMat, first guess at the structure, which DFT may not use (8 atoms): 10 s on 4 vCPUs (AMD EPYC).", "r²SCAN single point, 6 runs (8 atoms): from 10 s (105 k-points, spin-polarised) to 31 s (384 k-points, spin-polarised, light settings) on 4 vCPUs (AMD EPYC), summing to 2.0 min.", "r²SCAN single point, 10 runs (spin-polarised): from 13 s (16 atoms, 192 k-points, light settings) to 4.1 min (32 atoms, 216 k-points) on 16 vCPUs (AMD EPYC), summing to 9.7 min.", "r²SCAN relaxation, 4 runs (spin-polarised, 5 steps): from 15 s (8 atoms, 384 k-points) to 2.2 min (32 atoms, 84 k-points) on 16 vCPUs (AMD EPYC), summing to 4.1 min.", "r²SCAN single point with band energies (8 atoms, 972 k-points, bands at 304 k-points, spin-polarised): 32 s on 16 vCPUs (AMD EPYC).", "r²SCAN single point with density of states (8 atoms, 189 k-points, 1,512-point k-mesh for the density of states, spin-polarised): 21 s on 16 vCPUs (AMD EPYC).", "r²SCAN+SOC single point with density of states (8 atoms, 189 k-points, 1,512-point k-mesh for the density of states): 47 s on 16 vCPUs (AMD EPYC).", "Together these used 4.3 vCPU-hours."]}}